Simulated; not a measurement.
{"formula": "YMgPt4", "space_group": "F-43m", "property": "plasma frequency and Fermi velocity", "method": {"name": "r²SCAN", "program": "The DFT code and BoltzTraP2 26.3.1", "known_error": "In our tests on 28 metals, its plasma frequencies missed the measured ones by 13% in the median and were mostly too high, most of all in the magnets Fe and FeSn, at 1.7 and 2.6 times the measured."}, "notes": ["BoltzTraP2 interpolated the bands from 72 irreducible k-points. The sums over the Fermi surface are at 300 K, without spin–orbit coupling. The plasma frequency is Drude's, unscreened. All electrons are taken to have one mean free path λ, which isn't calculated. Correlations that make electrons heavier are left out."], "structure": {"cell": {"a": 7.544}, "sites": [["Y", "4a", 0, 0, 0], ["Mg", "4c", 0.25, 0.25, 0.25], ["Pt", "16e", 0.6243, 0.6243, 0.6243]], "relaxed_in": "r²SCAN", "starting_structure": "a calculated one from the Alexandria database"}, "values": {"plasma_frequency_eV": 4.74, "rms_fermi_velocity_1e5_m_per_s": 6.55, "resistivity_times_mean_free_path_1e-16_ohm_m2": 14.7}, "ground_state": {"method": "r²SCAN", "program": "dft", "energy_above_hull_meV_per_atom": 39, "magnetic_order": "none"}, "notes_on_the_results": {"notes": ["On their own k-mesh, these sums have 0.36 states per eV and atom at the Fermi level.", "The remaining notes are on the crystal's structure and ground state.", "Spin–orbit coupling takes the ground state's density of states at the Fermi level from 0.36 to 0.46 per eV per atom."]}, "run_times": {"this_property": ["r²SCAN single point with band energies, 3 runs (6 atoms, 432 k-points): from 7 s (bands at 35 k-points) to 29 s (bands at 320 k-points) on 4 vCPUs (AMD EPYC), summing to 46 s.", "BoltzTraP2, band interpolation and Boltzmann transport, 2 runs (6 atoms, 6 bands): 6 s (35 irreducible k-points) and 8 s (72 irreducible k-points) on 4 vCPUs (Intel Xeon).", "Together these used 4.0 vCPU-minutes."]}}